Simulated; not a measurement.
{"formula": "Zr2Se", "space_group": "P6_3/mmc", "property": "orbital make-up of the electronic states", "method": {"name": "r²SCAN, with Löwdin's projections of the states", "program": "our DFT code", "known_error": "In our tests on 61 crystals, our DFT code and VASP agreed within 0.05 eV on a centre and 1 point on a share nine times in ten, but another choice of orbitals often changes a share by 10 to 60% of itself, and typically moves a centre by 0.1 eV, or by 0.3 for an early metal's d and 0.7 for a metal's p."}, "notes": ["Our DFT code projects the states on free atoms' orbitals, made orthogonal by Löwdin's method, and our own script averages over energy, so counts and shares are approximate.", "A shell's centre is the mean energy of the middle 80% of its filled states, over all its element's atoms, and its marks are the means around their 10% and 90% points. Its count includes its share of the bonds, so a formally empty shell has one too.", "Energies are from the Fermi level, and states are counted down to −17 eV. A shell may have gaps between its marks, so its centre is a mean and needn't be a level. Weight in a distant band can pull a mark far out, and the centre too.", "Densities of states are of both spins, and are converged to about 5%, except beside narrow peaks and in dips. Those at the Fermi level are averaged over about 0.1 eV, so beside a steep edge they take in its tail.", "The rest of the states lies in shells that aren't named, such as most elements' outer s, or in no orbital, as between the atoms. Most metals' empty p shells aren't projected on, so their neighbours' counts and shares take in part of that weight.", "These states are calculated without spin–orbit coupling, which would split Se 4p."], "structure": {"cell": {"a": 3.511, "c": 12.332}, "sites": [["Zr", "4f", "1/3", "2/3", 0.0963], ["Se", "2b", 0, 0, 0.25]], "relaxed_in": "r²SCAN", "starting_structure": "a calculated one from the Alexandria database"}, "values": {"filled_shells": {"Zr 4d": {"electrons_per_atom": 3.0, "centre_eV": -2.09, "lower_mark_eV": -6.0, "upper_mark_eV": -0.8}, "Se 4p": {"electrons_per_atom": 4.5, "centre_eV": -5.04, "lower_mark_eV": -6.5, "upper_mark_eV": -2.8}}, "states_at_the_fermi_level_per_eV_per_atom": 0.47, "mean_states_per_eV_per_atom_in_ranges_from_the_fermi_level": {"−1.5 to 0 eV": 0.7, "−0.3 to 0 eV": 0.22, "0 to 0.3 eV": 0.8, "0 to 1.5 eV": 0.93}, "shares_at_the_fermi_level_percent": {"Zr 4d": 92, "Se 4p": 1, "the rest": 7}, "states_at_the_fermi_level_per_eV_per_atom_of_its_element": {"Zr 4d": 0.65, "Se 4p": 0.014}}, "ground_state": {"method": "r²SCAN", "program": "our DFT code", "energy_above_hull_meV_per_atom": 41, "magnetic_order": "none"}, "notes_on_the_results": {"notes": ["Within 1.5 eV of the Fermi level the density of states, per eV and atom and averaged over about 0.1 eV, is highest (1.69) at −1.00 eV. It stays above half of that from −1.68 to −0.83 eV, which reaches beyond those 1.5 eV. Within 1.5 eV of the Fermi level it is lowest (0.15) at −0.25 eV.", "The remaining notes are on the crystal's structure and ground state.", "The crystal lies 41 meV per atom above another structure of this formula, a measured one (COD 2107069) in space group Pnnm."]}, "run_times": {"this_property": ["Our DFT code, r²SCAN single point with density of states (6 atoms, 432 k-points, 2,904-point k-mesh for the density of states): 27 s on 4 vCPUs (AMD EPYC)."]}}